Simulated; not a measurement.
{"formula": "LuNiSi3", "space_group": "Cmmm", "property": "relaxed structure and ground state", "method": {"name": "r²SCAN+D3", "program": "dft", "in_general": "The crystal is relaxed with density functional theory in a plane-wave PAW code, using r²SCAN+D3, with spin. That is r²SCAN, a meta-GGA functional, with the D3(BJ) correction for dispersion forces. DFT starts from a learned potential's guess (PET-MAD or PET-OMat) where that lies near the starting structure, and from the starting structure too where the guess goes far. A few collinear magnetic orders are tried wherever a moment survives, and the relaxation keeps the starting symmetry unless such an order lowers it. All this is at 0 K, for perfectly ordered crystals, without zero-point energy, spin–orbit coupling or a Hubbard U. D3 adds an attraction between pairs of atoms, whose strength goes by their elements and their numbers of neighbours. It is used with Becke–Johnson damping and without its three-body term. D4 has one, but its pair terms differ too, since they depend on charges and have other fitted numbers. In the binding between layers, chains or molecules, that difference outweighed the triples in about half of 38 crystals that we compared. For some elements the pairs' strength can change abruptly with the number of neighbours, which put steps of up to 75 meV per atom in the energies of their measured crystals as we scaled the cells. Such steps turned up with Cr, Mn, Fe, Co, Ni, Ge, Mo, Tc, Ru, Pd, In, Sn, W, Re, Tl and Pb, though seldom with some of them."}, "notes": ["The dispersion term of r²SCAN+D3 can change abruptly with an atom's number of neighbours. As we scaled measured crystals' cells, this put steps of up to 15 meV per atom in the energies of some with Ni. We didn't check this crystal or its elements' references for such a step. One could make its cell and energy wrong."], "structure": {"cell": {"a": 3.857, "b": 20.672, "c": 3.856}, "sites": [["Lu", "4i", 0, 0.1692, 0], ["Ni", "4j", 0, 0.3886, 0.5], ["Si", "4i", 0, 0.4434, 0], ["Si", "4j", 0, 0.0567, 0.5], ["Si", "4j", 0, 0.282, 0.5]], "relaxed_in": "r²SCAN+D3", "starting_structure": "a calculated one, made by putting other elements into a structure from the Materials Project or the Crystallography Open Database and relaxing it with the learned potential PET-OMat", "before_relaxation": {"space_group": "Cmmm", "cell": {"a": 3.9, "b": 20.85, "c": 3.896}, "sites": [["Lu", "4i", 0, 0.1686, 0], ["Ni", "4j", 0, 0.3879, 0.5], ["Si", "4i", 0, 0.4437, 0], ["Si", "4j", 0, 0.0565, 0.5], ["Si", "4j", 0, 0.2814, 0.5]]}}, "values": {"volume_Å3_per_atom": 15.37, "density_g_per_cm3": 6.87, "formation_energy_eV_per_atom": -0.71, "band_gap_eV": 0.0, "magnetic_order": "none"}, "notes_on_the_results": {"notes": ["Relaxed LuNiSi₃: space group Cmmm, 10 atoms in the primitive cell, 15.37 Å³ per atom, 6.87 g/cm³", "Neighbours: Lu has 10 Si (4 at 2.91, 4 at 3.02 and 2 at 3.03 Å) and 4 Ni at 2.98 Å. Ni has 5 Si (1 at 2.20 and 4 at 2.24 Å) and 4 Lu at 2.98 Å. Si1 has 2 Ni at 2.24 Å, 1 Si at 2.34 Å and 2 Lu at 3.02 Å [4 more Si at 2.73 Å]. Si2 has 2 Ni at 2.24 Å, 1 Si at 2.34 Å and 2 Lu at 3.02 Å [4 more Si at 2.73 Å]. Si3 has 1 Ni at 2.20 Å, 2 Si at 2.34 Å and 6 Lu (4 at 2.91 and 2 at 3.03 Å). The shortest Lu–Lu distance is 3.86 Å and Ni–Ni 3.86 Å.", "Formation energy: −0.710 eV per atom, from hcp Lu (space group P6_3/mmc, ferromagnetic in r²SCAN+D3, unlike the real metal; the moments lower it by about 25 meV per atom), ferromagnetic fcc Ni (space group Fm-3m) and Si (space group Fd-3m).", "Magnetism: no moments. No lower state came from starting with parallel spins.", "Band gap (r²SCAN+D3): none, so it is a metal. The density of states at the Fermi level, averaged over about 0.1 eV, is 0.22 per eV per atom."]}, "run_times": {"this_calculation": ["The learned potential PET-OMat, first guess at the structure, which DFT may not use (10 atoms): 8 s on 4 vCPUs (AMD EPYC).", "r²SCAN+D3 single point, 5 runs (10 atoms): from 14 s (243 k-points, light settings) to 33 s (640 k-points) on 4 vCPUs (Intel Xeon), summing to 1.7 min.", "r²SCAN+D3 relaxation, 2 runs (10 atoms): 11 s (640 k-points, 4 steps) and 13 s (240 k-points, 6 steps) on 16 vCPUs (AMD EPYC).", "r²SCAN+D3 single point with band energies (10 atoms, 280 k-points, bands at 270 k-points): 7 s on 16 vCPUs (AMD EPYC).", "s-dftd3, D3 dispersion energies at several volumes (10 atoms): 1 s on 4 vCPUs (AMD EPYC).", "Together these used 16 vCPU-minutes."]}}